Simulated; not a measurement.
{"subject": "Diffusion of Mg in place of Rh, with one Rh vacancy, along the Σ3 (111)[1-10] symmetric tilt boundary of RhAl (CsCl type)", "series": ["Vacancies, alone or with a guest, diffusing along the Σ3 (111)[1-10] symmetric tilt boundary of RhAl (CsCl type), in which the moving element changes", "Diffusion of Mg in place of Rh, with one Rh vacancy, along grain boundaries of RhAl (CsCl type), in which the boundary changes"], "method": "Plane-wave PAW r²SCAN, at a cutoff of 450 eV, with no spin–orbit coupling, zero-point energy, tunnelling or entropy. The periodic cell has 112 sites and one defect, 8.4 Å from its images. Its size is fixed, as are the atoms at its second boundary, 12.4 Å away. The perfect crystal's cell has 128 sites, and meshes that are about as dense. The perfect crystal's lowest form was also relaxed in r²SCAN in a cell of 432 sites. That changes its lowest energy by -0.14 eV in r²SCAN, and the segregation energies count from there. PBEsol and RPBE take r²SCAN's change. The perfect crystal's barriers are still the smaller cell's. A learned potential proposed the defect's forms and the hops between them, some of several atoms at once, within about 4.5 Å of the boundary. An optimiser of ours then relaxed on r²SCAN's forces the forms that might be lowest, and the forms and saddles of the lowest routes, aiming at 0.03 eV/Å, on 6 k-points and with a Gaussian smearing of 0.25 eV. Those runs had no spin. It passed by those of the host's hops that the potential, corrected by the case's DFT results, put about 0.3 eV or more under their route's top. Hops in which atoms pass from site to site in a ring round the cell, or that take an antisite about half its width from the rest of the defect, were left out. Each relaxed hop was traced from end to end, in steps that move no atom by more than about 1 Å, so a short one may have no points but its ends and its top. No frequencies were calculated. Each energy is a single point on 39 k-points, with a search for lower electronic states, extrapolated from a smearing of 0.15 eV. There the program solves a few k-points and interpolates to the rest, and the search's trials take a coarser mesh. The other methods are such single points on r²SCAN's deciding structures, on 39 k-points, scaled to their own volume of RhAl: PBEsol (360 eV, lengths × 0.9977) and RPBE (360 eV, lengths × 1.0142). Lengths, charges and moments are r²SCAN's. A route is a chain of hops that carries Mg on without end, at least partly along the named direction, and its migration barrier is its highest point over that defect's lowest form. A guest and its vacancy or extra atom travel together, within about half the cell's width, so routes on which they part are left out. Of the host's atoms only Rh was sent from site to site, so forms and routes with antisites weren't sought, though any that turned up count. They could raise or lower the barrier. Each migration barrier counts from the lowest state in its own cell, so where the boundary binds the mover it can have a higher one than the crystal and still carry more.", "known_errors": "In random cases without a gap, a second search, twice as hard and on another potential, changed the easiest direction's value by 0.03 eV on average (2% of the mean value), and by over 0.1 eV in 4 of 32, and the other direction's by 0.02 eV on average (1% of the mean value), and by over 0.1 eV in 3 of 32. In tests, mostly of metals' grain boundaries, a new search in a cell of about twice the area changed the easiest direction's value by 0.15 eV on average (8% of the mean value), and by over 0.1 eV in 7 of 12, and the other direction's by 0.13 eV on average (6% of the mean value), and by over 0.1 eV in 3 of 11. One ordered boundary or interface at 0 K isn't a real one, which is more disordered and has many routes. ", "lab_check": "Too few measurements could be compared to pass or fail our migration barriers in conducting compounds. The mean error of r²SCAN was 1.56 eV for 3 loosely measured activation energies of guests in films of TiN (205% of their size, with all of ours too high). Such measurements disagree widely, and a film may have open gaps between its grains.", "clean_boundary": {"method": "r²SCAN", "crystal": "CsCl type", "sigma": 3, "disorientation_deg": 60.0, "energy_J_m2": 1.667, "excess_volume_A": 0.4, "work_of_separation_J_m2": 3.26, "roomiest_hole_radius_A": 2.08, "roomiest_hole_radius_in_the_bulk_A": 1.67, "repeat_in_coincidence_cells": 1, "found_by": "A search of 989 trials on interatomic potentials, ranked by the learned PET-MAD, varied the grains' slide, the boundary's number of atoms and its repeat, at the crystal's composition. r²SCAN relaxed the lowest candidates, and this is the lowest of those that ended soundly, or the simplest that ties with it."}, "doubts": ["Some of these results are doubtful; see the notes after them."], "in_the_perfect_crystal": [{"defect": "Mg in place of Rh, with one Rh vacancy", "searched": {"PET-MAD": {"starts": 20, "forms": 4, "paths": 15}, "r²SCAN": {"forms": 3, "paths": 2}}, "forms": [{"form": "A", "Mg": {"neighbours_A": {"Al": [2.66, 2.66, 2.66, 2.66, 2.66, 2.66, 2.69, 2.69], "Rh": [2.92, 2.92, 2.94, 2.94, 2.99, 2.99]}, "next_atom_beyond_those_A": 4.19, "Voronoi_volume_A3": 14.1, "from_the_nearest_Rh_site_A": 0.05, "Bader_charge_e": 1.59}, "emptiest_Rh_site_before_it_was_emptied": {"neighbours_A": {"Al": [2.58, 2.58, 2.58, 2.58, 2.58, 2.58, 2.58, 2.58], "Rh": [2.98, 2.98, 2.98, 2.98, 2.98, 2.98]}, "next_atom_beyond_those_A": 4.21, "Voronoi_volume_A3": 13.2}, "nearest_atom_to_that_site_now_A": 2.4, "Mg_to_that_A": 4.16, "over_the_lowest_form_eV": {"r²SCAN": 0.0}}, {"form": "B", "Mg": {"neighbours_A": {"Al": [2.64, 2.64, 2.64, 2.68, 2.68, 2.68, 2.72, 2.75], "Rh": [2.89, 2.9, 2.9, 3.01, 3.01, 3.01]}, "next_atom_beyond_those_A": 4.15, "Voronoi_volume_A3": 14.2, "from_the_nearest_Rh_site_A": 0.09, "Bader_charge_e": 1.59}, "emptiest_Rh_site_before_it_was_emptied": {"neighbours_A": {"Al": [2.58, 2.58, 2.58, 2.58, 2.58, 2.58, 2.58, 2.58], "Rh": [2.98, 2.98, 2.98, 2.98, 2.98, 2.98]}, "next_atom_beyond_those_A": 4.21, "Voronoi_volume_A3": 13.2}, "nearest_atom_to_that_site_now_A": 2.32, "Mg_to_that_A": 5.07, "over_the_lowest_form_eV": {"r²SCAN": 0.07}}, {"form": "C", "Mg": {"neighbours_A": {"Al": [2.65, 2.65, 2.65, 2.65, 2.7, 2.7, 2.7, 2.7], "Rh": [2.85, 2.91, 2.91, 2.92, 2.92]}, "next_atom_beyond_those_A": 4.17, "Voronoi_volume_A3": 14.3, "from_the_nearest_Rh_site_A": 0.07, "Bader_charge_e": 1.55}, "emptiest_Rh_site_before_it_was_emptied": {"neighbours_A": {"Al": [2.58, 2.58, 2.58, 2.58, 2.58, 2.58, 2.58, 2.58], "Rh": [2.98, 2.98, 2.98, 2.98, 2.98, 2.98]}, "next_atom_beyond_those_A": 4.21, "Voronoi_volume_A3": 13.2}, "nearest_atom_to_that_site_now_A": 2.49, "Mg_to_that_A": 3.05, "over_the_lowest_form_eV": {"r²SCAN": 0.61}}], "main_hops": [{"hop": 1, "between_forms": ["C", "C"], "atoms_that_move_A": [["Mg", 3.12]], "Mg_at_the_top": {"neighbours_A": {"Al": [2.46, 2.46, 2.46, 2.46]}, "next_atom_beyond_those_A": 3.29, "Voronoi_volume_A3": 18.1, "Bader_charge_e": 1.55}, "top_over_its_two_ends_eV": {"r²SCAN": [2.26, 2.26]}, "top_over_the_lowest_form_eV": {"r²SCAN": 2.87}}, {"hop": 2, "between_forms": ["A", "C"], "atoms_that_move_A": [["Rh", 3.04]], "Rh_at_the_top": {"neighbours_A": {"Al": [2.31, 2.31, 2.35, 2.35]}, "next_atom_beyond_those_A": 3.2, "Voronoi_volume_A3": 17.0, "Bader_charge_e": -1.93}, "top_over_its_two_ends_eV": {"r²SCAN": [3.77, 3.16]}, "top_over_the_lowest_form_eV": {"r²SCAN": 3.77}}], "lowest_route_in_any_direction": {"hops_in_a_repeat": 5, "repeat_A": 2.98, "highest_hop": 2, "migration_barrier_eV": {"r²SCAN": 3.77, "PBEsol": 3.68, "RPBE": 3.29}}}], "at_the_boundary": [{"defect": "Mg in place of Rh, with one Rh vacancy", "searched": {"PET-MAD": {"starts": 47, "forms": 40, "paths": 83}, "r²SCAN": {"forms": 9, "paths": 4, "further_tops_looked_at": 2}}, "forms": [{"form": "A", "Mg": {"height_A": 0.82, "neighbours_A": {"Rh": [2.64, 2.67, 2.68, 2.75], "Al": [2.77, 2.82, 2.83, 2.9, 3.05, 3.07, 3.15, 3.16, 3.26]}, "next_atom_beyond_those_A": 3.58, "Voronoi_volume_A3": 16.6, "from_the_nearest_Rh_site_A": 1.12}, "emptiest_Rh_site_before_it_was_emptied": {"height_A": 1.93, "neighbours_A": {"Al": [2.53, 2.53, 2.53, 2.55, 2.55, 2.55, 2.55], "Rh": [2.99, 2.99, 2.99, 3.11, 3.11, 3.11]}, "next_atom_beyond_those_A": 3.87, "Voronoi_volume_A3": 14.4}, "nearest_atom_to_that_site_now_A": 1.89, "Mg_to_that_A": 4.35, "over_the_lowest_form_eV": {"r²SCAN": 0.0}}, {"form": "B", "Mg": {"height_A": 1.26, "neighbours_A": {"Rh": [2.52, 2.66, 2.66, 2.85, 2.85], "Al": [2.54, 2.69, 2.69]}, "next_atom_beyond_those_A": 3.23, "Voronoi_volume_A3": 16.6, "from_the_nearest_Rh_site_A": 1.91}, "antisites": ["Al on Rh, 5.2 Å from the empty site", "Mg on Al, 2.5 Å from the empty site"], "element_of_the_empty_site": "Rh", "emptiest_Rh_site_before_it_was_emptied": {"height_A": 0.0, "neighbours_A": {"Al": [2.71, 2.71, 2.72, 2.72, 2.72, 2.72, 2.72, 2.72], "Rh": [3.11, 3.11, 3.11, 3.11, 3.11, 3.11]}, "next_atom_beyond_those_A": 4.21, "Voronoi_volume_A3": 16.2}, "nearest_atom_to_that_site_now_A": 0.17, "Mg_to_that_A": 3.32, "host_atoms_well_off_their_sites": 1, "over_the_lowest_form_eV": {"r²SCAN": 1.4}}, {"form": "C", "Mg": {"height_A": 0.94, "neighbours_A": {"Rh": [2.59, 2.67, 2.87, 3.03], "Al": [2.8, 2.81, 2.85, 2.9, 2.91]}, "next_atom_beyond_those_A": 3.32, "Voronoi_volume_A3": 18.2, "from_the_nearest_Rh_site_A": 1.1}, "emptiest_Rh_site_before_it_was_emptied": {"height_A": 1.93, "neighbours_A": {"Al": [2.53, 2.53, 2.53, 2.55, 2.55, 2.55, 2.55], "Rh": [2.99, 2.99, 2.99, 3.11, 3.11, 3.11]}, "next_atom_beyond_those_A": 3.87, "Voronoi_volume_A3": 14.4}, "nearest_atom_to_that_site_now_A": 2.32, "Mg_to_that_A": 3.95, "host_atoms_well_off_their_sites": 1, "over_the_lowest_form_eV": {"r²SCAN": 1.57}}], "main_hops": [{"hop": 1, "between_forms": ["B", "C"], "atoms_that_move_A": [["Rh", 3.09], ["Mg", 2.37], ["Al", 2.28]], "Mg_at_the_top": {"height_A": 1.31, "neighbours_A": {"Rh": [2.52, 2.67, 2.7, 2.95, 2.96], "Al": [2.58, 2.68, 2.81, 2.81, 3.11]}, "next_atom_beyond_those_A": 3.33, "Voronoi_volume_A3": 17.1}, "top_over_its_two_ends_eV": {"r²SCAN": [0.96, 0.78]}, "top_over_the_lowest_form_eV": {"r²SCAN": 2.35}}], "lowest_route_along_[1-10]": {"hops_in_a_repeat": 6, "repeat_A": {"[1-10]": 2.11, "[11-2]": 3.65}, "highest_hop": 1, "migration_barrier_eV": {"r²SCAN": 2.35, "PBEsol": 2.33, "RPBE": 2.02}}, "lowest_route_along_[11-2]": {"hops_in_a_repeat": 6, "repeat_A": {"[1-10]": 2.11, "[11-2]": 3.65}, "highest_hop": 1, "migration_barrier_eV": {"r²SCAN": 2.35, "PBEsol": 2.33, "RPBE": 2.02}}}], "result": {"in the perfect crystal": {"migration_barrier_eV": {"r²SCAN": 3.77, "PBEsol": 3.68, "RPBE": 3.29}}, "along [1-10]": {"migration_barrier_eV": {"r²SCAN": 2.35, "PBEsol": 2.33, "RPBE": 2.02}}, "along [11-2]": {"migration_barrier_eV": {"r²SCAN": 2.35, "PBEsol": 2.33, "RPBE": 2.02}}, "segregation_energy_eV_negative_if_bound": {"r²SCAN": -1.9, "PBEsol": -2.01, "RPBE": -1.76}, "easiest_top_over_the_lowest_state_in_the_perfect_crystal_eV": {"r²SCAN": 0.45, "PBEsol": 0.32, "RPBE": 0.26}, "easiest_direction_less_the_perfect_crystal_eV": {"r²SCAN": -1.41, "PBEsol": -1.35, "RPBE": -1.27}, "agreement": "The methods agree on the sign. In r²SCAN, PBEsol and RPBE the migration barrier is lower along the boundary. They span 0.14 eV, or 10% of the largest.", "with_the_segregation_energy_counted": {"about": "That difference plus the segregation energy is the change in the activation energy of the flux that this defect carries, while it's dilute and in equilibrium with the perfect crystal. A strongly bound one soon fills its sites, and then gains less. Another defect may carry more.", "easiest_direction_less_the_perfect_crystal_eV": {"r²SCAN": -3.32, "PBEsol": -3.36, "RPBE": -3.03}, "agreement": "The methods agree on the sign. In r²SCAN, PBEsol and RPBE that flux has a lower activation energy along the boundary. They span 0.33 eV, or 10% of the largest."}, "log10_rates": {"about": "The common logarithm of (kT/h) exp(−E/kT), per second, with that migration barrier as E. The prefactor is assumed, and entropies and correlation are left out, so it may be off by a few powers of ten. It's for a defect that is already there.", "at_100_C": {"easiest direction": {"r²SCAN": -18.8, "PBEsol": -18.6, "RPBE": -14.4, "spread": 4.4}, "perfect crystal": {"r²SCAN": -38.0, "PBEsol": -36.8, "RPBE": -31.5, "spread": 6.5}}, "at_400_C": {"easiest direction": {"r²SCAN": -4.4, "PBEsol": -4.3, "RPBE": -2.0, "spread": 2.4}, "perfect crystal": {"r²SCAN": -15.1, "PBEsol": -14.4, "RPBE": -11.5, "spread": 3.6}}}}, "structures": {"of": "Mg in place of Rh, with one Rh vacancy, at the boundary, relaxed in r²SCAN", "cell_A": [[8.4246, 0.0, 0.0], [4.2123, 7.2959, 0.0], [0.0, 0.0, 24.8671]], "boundary_at_z_A": 12.43, "symbols": "Al Al Al Al Al Al Al Al Rh Rh Rh Rh Rh Rh Rh Rh Rh Rh Rh Rh Al Al Al Al Al Al Al Al Al Al Al Al Al Al Al Al Al Al Al Al Al Al Al Al Al Al Al Al Al Al Al Al Al Al Al Al Al Al Al Al Al Al Al Al Al Al Al Al Rh Rh Rh Rh Rh Rh Rh Rh Rh Rh Rh Rh Rh Rh Rh Rh Rh Rh Rh Rh Rh Rh Rh Rh Rh Rh Rh Rh Rh Rh Rh Rh Rh Rh Rh Rh Rh Rh Rh Rh Rh Rh Mg", "lowest_form_A": [[0.0, 0.0, 1.22], [0.0, 0.0, 23.64], [2.11, 3.65, 1.22], [2.11, 3.65, 23.64], [4.21, 0.0, 1.22], [4.21, 0.0, 23.64], [6.32, 3.65, 1.22], [6.32, 3.65, 23.64], [2.11, 1.22, 0.0], [4.21, 2.43, 1.93], [4.21, 2.43, 22.93], [4.21, 4.86, 0.0], [6.32, 6.08, 1.93], [6.32, 6.08, 22.93], [6.32, 1.22, 0.0], [8.43, 2.43, 1.93], [8.43, 2.43, 22.93], [8.43, 4.86, 0.0], [10.53, 6.08, 1.93], [10.53, 6.08, 22.93], [2.11, 1.21, 2.72], [4.22, 2.42, 4.49], [0.03, -0.02, 6.24], [2.13, 1.2, 8.03], [4.24, 2.38, 9.73], [-0.05, -0.66, 11.15], [-0.06, 0.09, 13.55], [4.17, 2.47, 15.14], [2.07, 1.23, 16.92], [-0.02, 0.01, 18.63], [4.2, 2.44, 20.38], [2.1, 1.22, 22.16], [4.22, 4.86, 2.72], [6.33, 6.07, 4.49], [2.13, 3.63, 6.24], [4.24, 4.84, 8.06], [6.37, 6.07, 9.72], [2.6, 3.99, 11.14], [2.0, 3.65, 13.56], [6.26, 6.1, 15.14], [4.18, 4.88, 16.89], [2.08, 3.66, 18.63], [6.3, 6.09, 20.38], [4.21, 4.87, 22.15], [6.32, 1.21, 2.72], [8.44, 2.42, 4.49], [4.23, -0.01, 6.22], [6.36, 1.2, 7.96], [8.47, 2.4, 9.74], [4.34, -0.08, 11.18], [4.17, 0.02, 13.64], [8.38, 2.46, 15.15], [6.28, 1.23, 16.91], [4.19, 0.01, 18.64], [8.41, 2.44, 20.39], [6.31, 1.22, 22.15], [8.43, 4.86, 2.72], [10.55, 6.07, 4.47], [6.34, 3.63, 6.23], [8.46, 4.83, 7.96], [10.52, 6.08, 9.59], [6.23, 3.69, 11.18], [6.27, 3.67, 13.65], [10.5, 6.09, 15.13], [8.39, 4.88, 16.91], [6.29, 3.66, 18.65], [10.52, 6.09, 20.38], [8.42, 4.87, 22.15], [0.01, -0.01, 3.68], [2.13, 1.2, 5.37], [4.23, 2.42, 7.1], [0.04, -0.02, 8.79], [4.26, 2.4, 12.44], [2.07, 1.23, 14.35], [-0.03, 0.02, 16.07], [4.18, 2.45, 17.78], [2.08, 1.23, 19.5], [-0.01, 0.0, 21.18], [2.12, 3.64, 3.68], [4.24, 4.85, 5.37], [6.34, 6.06, 7.1], [2.13, 3.61, 8.78], [6.36, 6.04, 12.44], [4.17, 4.88, 14.3], [2.08, 3.66, 16.07], [6.29, 6.09, 17.78], [4.19, 4.88, 19.49], [2.1, 3.65, 21.18], [4.22, -0.01, 3.68], [6.33, 1.21, 5.36], [8.46, 2.4, 7.06], [4.25, -0.02, 8.75], [6.4, 1.18, 10.54], [8.26, 2.54, 12.53], [6.26, 1.23, 14.38], [4.17, 0.02, 16.11], [8.39, 2.45, 17.78], [6.3, 1.23, 19.5], [4.2, 0.01, 21.18], [6.33, 3.64, 3.68], [8.44, 4.85, 5.36], [10.56, 6.06, 7.04], [6.37, 3.61, 8.76], [8.49, 4.8, 10.53], [10.51, 6.09, 12.46], [8.38, 4.9, 14.38], [6.27, 3.67, 16.11], [10.5, 6.09, 17.78], [8.41, 4.87, 19.5], [6.31, 3.65, 21.18], [1.96, 1.28, 11.61]], "top_of_the_easiest_route_A": [[0.0, 0.0, 1.22], [0.0, 0.0, 23.64], [2.11, 3.65, 1.22], [2.11, 3.65, 23.64], [4.21, 0.0, 1.22], [4.21, 0.0, 23.64], [6.32, 3.65, 1.22], [6.32, 3.65, 23.64], [2.11, 1.22, 0.0], [4.21, 2.43, 1.93], [4.21, 2.43, 22.93], [4.21, 4.86, 0.0], [6.32, 6.08, 1.93], [6.32, 6.08, 22.93], [6.32, 1.22, 0.0], [8.43, 2.43, 1.93], [8.43, 2.43, 22.93], [8.43, 4.86, 0.0], [10.53, 6.08, 1.93], [10.53, 6.08, 22.93], [2.1, 1.22, 2.71], [4.21, 2.45, 4.46], [0.0, 0.02, 6.21], [2.11, 1.24, 8.04], [4.24, 2.5, 9.6], [0.45, 0.18, 11.12], [0.13, -0.1, 13.68], [4.21, 2.37, 15.19], [2.11, 1.17, 16.94], [-0.0, -0.04, 18.67], [4.21, 2.41, 20.4], [2.11, 1.21, 22.17], [4.21, 4.87, 2.71], [6.32, 6.1, 4.47], [2.1, 3.67, 6.2], [4.19, 4.91, 7.95], [6.32, 6.04, 9.6], [2.16, 3.21, 11.15], [2.12, 3.53, 13.64], [6.31, 6.0, 15.22], [4.2, 4.82, 16.94], [2.1, 3.61, 18.67], [6.32, 6.06, 20.41], [4.21, 4.86, 22.17], [6.32, 1.22, 2.69], [8.43, 2.45, 4.47], [4.21, 0.03, 6.18], [6.32, 1.24, 7.83], [8.45, 2.54, 9.66], [10.54, 7.59, 12.32], [4.12, -0.15, 13.66], [8.44, 2.37, 15.21], [6.31, 1.17, 17.01], [4.21, -0.04, 18.67], [8.43, 2.41, 20.41], [6.32, 1.21, 22.17], [8.42, 4.87, 2.71], [10.53, 6.09, 4.47], [6.32, 3.68, 6.18], [8.43, 4.92, 7.99], [10.44, 6.11, 9.76], [6.38, 3.74, 11.17], [6.3, 3.58, 13.68], [10.5, 6.0, 15.06], [8.42, 4.81, 16.96], [6.31, 3.62, 18.68], [10.53, 6.06, 20.4], [8.43, 4.86, 22.17], [0.0, 0.01, 3.66], [2.1, 1.24, 5.34], [4.21, 2.48, 7.0], [-0.03, 0.02, 8.74], [4.36, 2.4, 12.48], [2.13, 1.16, 14.39], [-0.01, -0.05, 16.14], [4.2, 2.39, 17.83], [2.11, 1.19, 19.53], [-0.0, -0.02, 21.2], [2.11, 3.66, 3.66], [4.22, 4.89, 5.33], [6.32, 6.13, 7.03], [2.11, 3.69, 8.74], [4.12, 4.89, 10.55], [6.24, 5.95, 12.5], [4.19, 4.8, 14.44], [2.1, 3.6, 16.12], [6.31, 6.05, 17.83], [4.21, 4.84, 19.53], [2.1, 3.63, 21.2], [4.22, 0.01, 3.66], [6.33, 1.24, 5.31], [8.44, 2.47, 7.06], [4.23, 0.05, 8.64], [6.36, 1.37, 10.29], [8.36, 2.26, 12.46], [6.34, 1.19, 14.52], [4.22, -0.06, 16.13], [8.43, 2.38, 17.83], [6.32, 1.19, 19.54], [4.21, -0.02, 21.2], [6.32, 3.66, 3.66], [8.42, 4.88, 5.34], [10.53, 6.09, 7.02], [6.31, 3.72, 8.68], [9.74, 5.34, 12.18], [8.35, 4.74, 14.46], [6.31, 3.59, 16.19], [10.53, 6.04, 17.81], [8.42, 4.84, 19.53], [6.32, 3.63, 21.2], [3.78, 0.17, 11.12]]}, "notes_on_the_results": {"doubts": ["For Mg in place of Rh, with one Rh vacancy, at the boundary: its route along [1-10] passes a form with an atom on another element's site, and such routes weren't sought systematically.", "For Mg in place of Rh, with one Rh vacancy, at the boundary: its route along [11-2] passes a form with an atom on another element's site, and such routes weren't sought systematically.", "For Mg in place of Rh, with one Rh vacancy, at the boundary: its highest hop along [1-10] moves 3 atoms at once, by 7.7 Å in all, in a cell only 8.4 Å wide, so its barrier may depend on that width.", "For Mg in place of Rh, with one Rh vacancy, at the boundary: its highest hop along [11-2] moves 3 atoms at once, by 7.7 Å in all, in a cell only 8.4 Å wide, so its barrier may depend on that width."]}, "run_times": ["search for forms and paths on the learned potential PET-MAD, 2 runs (111 atoms): 33 to 1,510 s each on 16 vCPUs (AMD EPYC, AMD EPYC 9755).", "force constants on the learned potential PET-MAD, from which DFT's optimiser starts, 6 runs (111 atoms): 30 to 100 s each on 8 vCPUs (AMD EPYC, AMD EPYC 9755, Intel Xeon).", "r²SCAN relaxations of forms, paths and saddles in the DFT code, 9 runs (111 atoms): 9 to 41 s each on one H100.", "search for forms and paths on the learned potential PET-MAD, 12 runs (111 to 127 atoms): 1 to 189 s each on 8 vCPUs (AMD EPYC, AMD EPYC 9755, Intel Xeon).", "r²SCAN single point, with a search for lower electronic states, in the DFT code, 5 runs (111 to 112 atoms): 736 to 1,346 s each on 8 vCPUs (AMD EPYC 9755, Intel Xeon).", "PBEsol stresses of the perfect crystal, for its lattice, in the DFT code (2 atoms): 10 s on 16 vCPUs (AMD EPYC).", "PBEsol single point, with a search for lower electronic states, in the DFT code, 3 runs (111 to 112 atoms): 338 to 444 s each on 8 vCPUs (AMD EPYC 9755, Intel Xeon).", "RPBE stresses of the perfect crystal, for its lattice, in the DFT code (2 atoms): 8 s on 16 vCPUs (AMD EPYC).", "RPBE single point, with a search for lower electronic states, in the DFT code, 3 runs (111 to 112 atoms): 321 to 388 s each on 8 vCPUs (AMD EPYC, AMD EPYC 9755).", "r²SCAN relaxations of forms, paths and saddles in the DFT code, 5 runs (127 atoms): 237 to 539 s each on 8 vCPUs (AMD EPYC 9755).", "r²SCAN single point, with a search for lower electronic states, in the DFT code, 8 runs (127 to 432 atoms): 30 to 136 s each on one H100.", "PBEsol single point, with a search for lower electronic states, in the DFT code, 2 runs (127 atoms): 18 to 21 s each on one H100.", "RPBE single point, with a search for lower electronic states, in the DFT code, 2 runs (127 atoms): 22 s each on one H100.", "r²SCAN single point, with a search for lower electronic states, in the DFT code (128 atoms): 207 s on 16 vCPUs (AMD EPYC).", "PBEsol single point, with a search for lower electronic states, in the DFT code (128 atoms): 87 s on 16 vCPUs (AMD EPYC).", "RPBE single point, with a search for lower electronic states, in the DFT code (128 atoms): 80 s on 16 vCPUs (AMD EPYC).", "r²SCAN relaxation (127 atoms): 137 s on 8 vCPUs (AMD EPYC 9755).", "r²SCAN relaxation (431 atoms): 17 s on one H100."]}